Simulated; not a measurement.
{"material": "amorphous Al₀.₈Ca₀.₂O₁.₄ on GaN", "family": "amorphous insulators on GaN and silicon carbide", "design": {"channel": "GaN", "host": "Al", "guest": "Ca", "share": 0.2, "nitrogen": 0}, "what": "one cell of amorphous Al₀.₈Ca₀.₂O₁.₄", "formula": "Al40Ca10O70", "method": "Quenched from the melt with the learned potential PET-MAD, which also gave the vibrations, and relaxed with its cell in r²SCAN (our DFT code). The gap with vibrations is from one snapshot, so its difference from the gap at rest is noisy. A gap is at Γ. It passes over one filled level for every 20 anions, and up to as many empty ones that are spread over fewer than ten atoms. Our DFT code is version 0.2.0, and VASP is version 6.6.1, in our patched build r10. PET-MAD gives forces in two ways, as the gradient of its energy and by a quicker direct prediction, which needn't agree with it. This cell was quenched with the gradient, and the glasses in the method's own check against measurements with the direct forces. The optical permittivity is from r²SCAN in VASP.", "check_against_measurements": {"summary": "Barriers for holes were compared with 18 photoemission values from three groups, mostly of simple oxides on GaN. A change of insulator within one group's values was 0.63 eV off, against 1.03 eV for predicting no change, but among the metal oxides alone it was hardly better than predicting no change. Barriers for electrons failed the same check (1.6 eV off, no better than no change), and oxynitrides, the interface's own dipole and the other properties are unchecked.", "properties": {"barrier for holes": {"bar": "missed, with an error in a change of 0.63 eV, where 0.5 was allowed and predicting no change gives 1.03", "least_change_taken_as_resolved": "0.65 eV"}}, "failed": {"barrier for electrons": "an error in a change of 1.63 eV, against a bar of 0.50 and 1.60 for predicting no change"}}, "known_limit": "Against 12 measured cases on GaN and SiC, ten of this method's conduction edges were within about 0.8 eV, as often high as low. MgO's was about 3 eV too low, and that of an oxide of Al and Ti 1.5 eV too high. So a change in the barrier for electrons between insulators was no better than predicting none.", "caveats": ["By our own rule, a cell is partly crystallised if its cations' strongest Bragg peak is over half a perfect crystal's. Glassy ones have 0.15 to 0.4 of it, and some lie between.", "The hybrid's gaps of these glasses can miss those of real films by about 2 eV either way. Silica's is 9.9 eV against a measured 8.9 (Afanas'ev and Stesmans, 2000), and MgO's barriers on GaN are 2.3 eV for holes and 0.1 for electrons, against a measured 1.2 and 2.8 (Supardan and colleagues, 2019)."], "quench_ps": 14.1, "partly_crystallised": false, "density_g_cm3": 2.841, "optical_permittivity_zz": 2.685, "gap_ev": {"r2scan": 4.075, "hse06": 5.124, "dielectric_dependent_pbe0": 7.059, "dielectric_dependent_pbe0_with_vibrations": 6.739}, "cations": {"Al": {"anions_around": 4.15, "median_bond_angstrom": 1.779}, "Ca": {"anions_around": 6.0, "median_bond_angstrom": 2.448}}, "largest_force_left_ev_angstrom": 0.023, "structure_from_learned_potential": {"lattice_angstrom": [[11.486, 0.0, 0.0], [0.0, 11.486, 0.0], [0.0, 0.0, 11.486]], "sites_fractional": [["O", 0.5085, 0.8004, 0.5062], ["O", 0.1279, 0.4338, 0.595], ["Ca", 0.1373, 0.097, 0.5963], ["O", 0.4699, 0.2376, 0.6494], ["O", 0.2438, 0.8068, 0.9587], ["Al", 0.9312, 0.932, 0.4288], ["Al", 0.5257, 0.2748, 0.9638], ["O", 0.2682, 0.3468, 0.8136], ["O", 0.3705, 0.3179, 0.0103], ["Ca", 0.9975, 0.6618, 0.3318], ["O", 0.2315, 0.893, 0.7114], ["O", 0.8008, 0.0222, 0.3899], ["Al", 0.8363, 0.7261, 0.6179], ["O", 0.0675, 0.2446, 0.7393], ["Al", 0.1825, 0.1124, 0.1109], ["O", 0.1924, 0.9635, 0.1583], ["Al", 0.6644, 0.5265, 0.5616], ["O", 0.6147, 0.2182, 0.8414], ["O", 0.0555, 0.5483, 0.0974], ["Al", 0.97, 0.6651, 0.0622], ["Al", 0.76, 0.0189, 0.2397], ["Ca", 0.0861, 0.8641, 0.8593], ["Al", 0.5699, 0.9266, 0.0836], ["Al", 0.7648, 0.5178, 0.784], ["Al", 0.7447, 0.1334, 0.5087], ["O", 0.238, 0.4392, 0.1626], ["O", 0.8335, 0.6396, 0.1388], ["O", 0.8129, 0.1377, 0.1539], ["Al", 0.328, 0.6943, 0.9004], ["O", 0.3896, 0.21, 0.4211], ["Ca", 0.6726, 0.8982, 0.4843], ["O", 0.6927, 0.6768, 0.5913], ["O", 0.2664, 0.6983, 0.1652], ["Al", 0.7345, 0.7512, 0.1964], ["O", 0.4352, 0.1407, 0.9228], ["Al", 0.1715, 0.9373, 0.3235], ["Ca", 0.054, 0.3748, 0.1987], ["O", 0.1046, 0.6988, 0.73], ["O", 0.4679, 0.6751, 0.9523], ["O", 0.3197, 0.8756, 0.3396], ["Al", 0.5951, 0.295, 0.7075], ["Al", 0.4642, 0.141, 0.5334], ["Al", 0.2549, 0.195, 0.3545], ["Al", 0.9389, 0.1394, 0.07], ["O", 0.6415, 0.7185, 0.313], ["Al", 0.0495, 0.1487, 0.8536], ["O", 0.0275, 0.7732, 0.144], ["O", 0.27, 0.5582, 0.9552], ["O", 0.847, 0.8362, 0.7249], ["O", 0.9903, 0.0263, 0.7884], ["Al", 0.5529, 0.0647, 0.8548], ["O", 0.6478, 0.7907, 0.0809], ["Al", 0.3474, 0.4335, 0.9111], ["Al", 0.2816, 0.8439, 0.1049], ["Al", 0.2548, 0.7078, 0.3681], ["O", 0.2868, 0.1905, 0.1972], ["O", 0.6324, 0.9785, 0.9512], ["O", 0.5416, 0.5372, 0.4797], ["O", 0.4287, 0.8775, 0.1039], ["O", 0.9923, 0.9791, 0.5578], ["Al", 0.7394, 0.2756, 0.1654], ["Al", 0.8397, 0.3586, 0.3918], ["O", 0.0097, 0.967, 0.3009], ["Al", 0.3741, 0.8721, 0.4798], ["O", 0.7249, 0.2887, 0.3169], ["O", 0.6722, 0.6335, 0.841], ["O", 0.1874, 0.07, 0.4028], ["O", 0.6447, 0.4516, 0.6977], ["O", 0.2739, 0.1139, 0.7436], ["O", 0.955, 0.702, 0.9167], ["Al", 0.1367, 0.3795, 0.7329], ["O", 0.0472, 0.4651, 0.8333], ["O", 0.8411, 0.3854, 0.1396], ["O", 0.4526, 0.3662, 0.2513], ["Al", 0.2069, 0.5719, 0.1005], ["Al", 0.0031, 0.6125, 0.7968], ["O", 0.6114, 0.2625, 0.0878], ["O", 0.6287, 0.5376, 0.0738], ["Al", 0.7755, 0.5062, 0.0755], ["O", 0.8769, 0.2414, 0.4919], ["O", 0.6135, 0.0114, 0.2066], ["O", 0.8234, 0.8798, 0.205], ["O", 0.5024, 0.4332, 0.8911], ["Ca", 0.3766, 0.4489, 0.4011], ["Al", 0.3428, 0.3337, 0.1595], ["Al", 0.3004, 0.1949, 0.8678], ["O", 0.6999, 0.2451, 0.6108], ["Al", 0.8231, 0.3306, 0.6071], ["Al", 0.5311, 0.6752, 0.4145], ["Al", 0.5711, 0.5673, 0.9372], ["Al", 0.3497, 0.9878, 0.711], ["O", 0.9467, 0.2319, 0.9424], ["O", 0.8735, 0.7895, 0.4757], ["O", 0.2841, 0.7517, 0.5249], ["Ca", 0.7609, 0.8139, 0.9102], ["Al", 0.9273, 0.3713, 0.8748], ["O", 0.8258, 0.4788, 0.9295], ["O", 0.4006, 0.6472, 0.3414], ["Al", 0.8959, 0.9746, 0.6769], ["O", 0.3831, 0.0053, 0.5585], ["O", 0.8771, 0.6019, 0.7067], ["O", 0.9703, 0.4401, 0.3681], ["O", 0.9689, 0.9939, 0.0359], ["O", 0.8499, 0.3761, 0.7456], ["Al", 0.1106, 0.4415, 0.4459], ["Ca", 0.5317, 0.7436, 0.7122], ["O", 0.7857, 0.4489, 0.5089], ["O", 0.7674, 0.0246, 0.6164], ["O", 0.4908, 0.957, 0.7619], ["Al", 0.9762, 0.9098, 0.1637], ["O", 0.5962, 0.0967, 0.4648], ["O", 0.1726, 0.5705, 0.3882], ["Al", 0.2338, 0.7463, 0.6671], ["Ca", 0.4821, 0.6812, 0.1572], ["Ca", 0.5351, 0.1917, 0.2854], ["O", 0.1831, 0.3263, 0.3772], ["O", 0.177, 0.1397, 0.9535], ["O", 0.0559, 0.1861, 0.1527], ["O", 0.1231, 0.7947, 0.3645], ["O", 0.3488, 0.6857, 0.7502]]}, "structure_after_r2scan": {"lattice_angstrom": [[11.749, -0.072, 0.029], [-0.072, 11.193, 0.024], [0.029, 0.024, 11.558]], "sites_fractional": [["O", 0.508, 0.7988, 0.5001], ["O", 0.1398, 0.4353, 0.5961], ["Ca", 0.1401, 0.0952, 0.5983], ["O", 0.4719, 0.2459, 0.6405], ["O", 0.2501, 0.8154, 0.9591], ["Al", 0.9293, 0.9395, 0.4307], ["Al", 0.5228, 0.2795, 0.9674], ["O", 0.2679, 0.3496, 0.82], ["O", 0.3787, 0.3292, 0.0183], ["Ca", 0.9986, 0.6631, 0.3407], ["O", 0.2276, 0.8966, 0.704], ["O", 0.7995, 0.0229, 0.3899], ["Al", 0.8384, 0.7288, 0.6198], ["O", 0.0739, 0.2432, 0.7395], ["Al", 0.1806, 0.1145, 0.1099], ["O", 0.1937, 0.964, 0.1598], ["Al", 0.6644, 0.5303, 0.5611], ["O", 0.6051, 0.2189, 0.8436], ["O", 0.0564, 0.5453, 0.0891], ["Al", 0.9691, 0.6632, 0.0625], ["Al", 0.7583, 0.0192, 0.242], ["Ca", 0.0911, 0.8647, 0.8579], ["Al", 0.5701, 0.9268, 0.0864], ["Al", 0.7675, 0.519, 0.7826], ["Al", 0.7396, 0.1264, 0.5139], ["O", 0.2327, 0.4388, 0.1614], ["O", 0.8301, 0.6389, 0.1309], ["O", 0.8142, 0.1363, 0.1528], ["Al", 0.333, 0.7024, 0.8994], ["O", 0.3914, 0.2081, 0.418], ["Ca", 0.6776, 0.8809, 0.4732], ["O", 0.6958, 0.6837, 0.591], ["O", 0.2641, 0.6997, 0.166], ["Al", 0.7319, 0.7461, 0.1942], ["O", 0.4279, 0.1428, 0.927], ["Al", 0.1707, 0.9353, 0.3227], ["Ca", 0.0534, 0.3765, 0.2016], ["O", 0.1085, 0.6964, 0.7295], ["O", 0.4711, 0.6799, 0.9468], ["O", 0.3189, 0.8735, 0.337], ["Al", 0.5926, 0.2952, 0.7092], ["Al", 0.4669, 0.1413, 0.5303], ["Al", 0.258, 0.1912, 0.3549], ["Al", 0.9384, 0.1384, 0.0697], ["O", 0.6401, 0.7129, 0.3121], ["Al", 0.0497, 0.149, 0.8545], ["O", 0.0215, 0.7671, 0.155], ["O", 0.274, 0.5639, 0.9564], ["O", 0.8551, 0.8341, 0.7307], ["O", 0.9888, 0.0249, 0.7903], ["Al", 0.5432, 0.0651, 0.8599], ["O", 0.6466, 0.7897, 0.082], ["Al", 0.351, 0.4383, 0.9124], ["Al", 0.2856, 0.8476, 0.1064], ["Al", 0.2553, 0.7051, 0.3635], ["O", 0.2831, 0.1918, 0.1976], ["O", 0.6258, 0.9797, 0.9521], ["O", 0.5411, 0.5356, 0.4846], ["O", 0.4311, 0.8768, 0.1072], ["O", 0.9879, 0.9895, 0.5584], ["Al", 0.7398, 0.275, 0.1619], ["Al", 0.8385, 0.3563, 0.3943], ["O", 0.009, 0.966, 0.3029], ["Al", 0.3755, 0.8695, 0.4752], ["O", 0.7269, 0.2922, 0.3124], ["O", 0.6765, 0.638, 0.8385], ["O", 0.1888, 0.0658, 0.4061], ["O", 0.6509, 0.4517, 0.6967], ["O", 0.2791, 0.118, 0.7392], ["O", 0.9609, 0.7049, 0.9175], ["Al", 0.1406, 0.3823, 0.735], ["O", 0.0466, 0.4655, 0.8313], ["O", 0.8413, 0.3846, 0.1315], ["O", 0.4476, 0.3738, 0.2551], ["Al", 0.2039, 0.5733, 0.0972], ["Al", 0.0027, 0.6151, 0.7959], ["O", 0.6115, 0.2632, 0.0883], ["O", 0.6293, 0.5346, 0.0658], ["Al", 0.773, 0.5046, 0.0677], ["O", 0.8656, 0.2374, 0.4954], ["O", 0.6155, 0.0115, 0.2091], ["O", 0.8201, 0.8771, 0.209], ["O", 0.5018, 0.4367, 0.8843], ["Ca", 0.3754, 0.4422, 0.4138], ["Al", 0.3407, 0.339, 0.1637], ["Al", 0.2977, 0.1933, 0.8662], ["O", 0.6982, 0.2346, 0.6225], ["Al", 0.814, 0.3289, 0.6097], ["Al", 0.5264, 0.6707, 0.41], ["Al", 0.5733, 0.5717, 0.9316], ["Al", 0.3487, 0.9881, 0.7069], ["O", 0.9481, 0.2307, 0.9412], ["O", 0.8774, 0.7902, 0.4778], ["O", 0.2868, 0.7467, 0.5232], ["Ca", 0.7641, 0.8208, 0.9127], ["Al", 0.9274, 0.3719, 0.8727], ["O", 0.8271, 0.481, 0.9248], ["O", 0.3993, 0.6415, 0.339], ["Al", 0.8955, 0.976, 0.6779], ["O", 0.3867, 0.0032, 0.557], ["O", 0.8799, 0.6015, 0.7049], ["O", 0.9716, 0.4343, 0.3748], ["O", 0.9649, 0.9883, 0.0392], ["O", 0.8512, 0.3725, 0.745], ["Al", 0.1127, 0.4378, 0.4488], ["Ca", 0.5326, 0.7522, 0.7121], ["O", 0.7806, 0.4485, 0.5078], ["O", 0.765, 0.0093, 0.6139], ["O", 0.4831, 0.9571, 0.7649], ["Al", 0.9699, 0.9065, 0.169], ["O", 0.5964, 0.0973, 0.4634], ["O", 0.1717, 0.5667, 0.3843], ["Al", 0.2349, 0.7449, 0.6643], ["Ca", 0.4797, 0.6751, 0.1545], ["Ca", 0.5385, 0.1995, 0.2861], ["O", 0.1853, 0.3216, 0.3821], ["O", 0.1761, 0.1369, 0.9515], ["O", 0.0553, 0.186, 0.1486], ["O", 0.1264, 0.7924, 0.3684], ["O", 0.3501, 0.6934, 0.7495]]}, "run_times": ["r²SCAN and HSE06 on the channel's crystal in our DFT code (4 atoms): 11 s on 16 vCPUs (Intel Xeon).", "melt and quench of the insulator on the channel with PET-MAD, 10 runs (309 atoms): 784 to 3,010 s each on 16 vCPUs (AMD EPYC, Intel Xeon).", "r²SCAN relaxation of the stack in our DFT code, 10 runs (399 atoms): 341 to 1,289 s each on 16 vCPUs (AMD EPYC, Intel Xeon).", "melt, quench and vibrations of the glass with PET-MAD, on its energy's gradient, 6 runs (120 atoms): 3,834 to 4,713 s each on 4 vCPUs (AMD EPYC, Intel Xeon).", "r²SCAN relaxation of the glass in our DFT code, 6 runs (120 atoms): 92 to 249 s each on 16 vCPUs (AMD EPYC, Intel Xeon).", "levels of the glass in our DFT code, once with HSE06 and twice with dielectric-dependent PBE0, 6 runs (120 atoms): 157 to 395 s each on 16 vCPUs (AMD EPYC, Intel Xeon)."]}